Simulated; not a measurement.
{"molecule": "W(iPr)Cl5", "what": "The cross section and rate for the ionisation of pentachloro(isopropyl)tungsten by electrons, with its polarisability, in the gas", "formula": "C3H7Cl5W", "ligands": {"iPr": "isopropyl"}, "about": "Each species is calculated as one molecule in vacuum, in its lowest form found. Molecules are chosen to fill series, and some have never been made.", "series": ["The ions of WCl5X, in the gas"], "method": {"structure": "The lowest form found of the neutral, a singlet, from starts that the learned potential OrbMol-v2 proposed. It was relaxed in ωB97X-D3(BJ), in PySCF.", "cross_section": "The binary-encounter-Bethe (BEB) model of Kim and Rudd (Phys. Rev. A 50, 3954), a formula with no fitted constant, on the binding and kinetic energies of Hartree–Fock orbitals from PySCF 2.15.1. Those are in def2-TZVP. The level with the largest share (94%) of the orbital that ωB97X-D3(BJ)'s ion lacks is moved to ωB97M-V's vertical ionisation energy, as is any that lies above that, and the others keep Hartree–Fock's energies, which are often too deep. The rates depend strongly on those levels, so they're rougher than the peak. It's the total over all the ions that a collision gives, but leaves out excitation followed by autoionisation. Orbitals of like energies are listed together. Atoms beyond Ne have that basis uncontracted, and SBKJC core potentials, after Huo and Kim (Chem. Phys. Lett. 319, 576). Ionisation from those cores is left out.", "on_G₀W₀'s_levels": "The same sum, on ωB97X-D3(BJ)'s orbitals in that basis, with their binding energies from PySCF's G₀W₀ (density-fitted, by analytic continuation), and with no level moved. Each estimates a band of the photoelectron spectrum, without spin–orbit coupling, though beyond about 20 eV a real band often breaks up into satellites. Levels that DFT puts deeper than 40 eV only keep DFT's energies, and are marked so. A level's make-up is Löwdin's, in the free atoms' orbitals.", "dipole_and_polarisability": "ωB97M-V without its VV10 term, in PySCF, with all electrons in x2c-TZVPPall and diffuse functions. The polarisability is the electronic part alone, from the dipole in small static fields."}, "checks_against_measurements": ["On 1 measured peak cross section of a transition metal's compound, BEB on Hartree–Fock's levels is off by 0.30 Å² (2.0%), but that is too few to judge. BEB on G₀W₀'s levels is off by 9.7%.", "The rates, and the cross sections away from the peak, aren't checked.", "On 23 measured first photoelectron bands of transition metals' compounds (mostly closed shells), G₀W₀ is off by a mean of 0.25 eV (2.6%) and at most 0.7 eV, which passes the limit of 5% that was set beforehand. Their deeper levels aren't checked.", "On 16 measured polarisabilities (of hydrides, halides, three metallocenes and OsO4), ωB97M-V is off by a mean of 0.31 Å³ (3.6%), which passes the limit of 6% that was set beforehand, as do its trends. It had no case like this one, so this counts as unchecked."], "vertical_ionisation_energy_eV": {"ωB97M-V": 9.72, "PBE0-D3(BJ)": 9.41, "r²SCAN-D4": 9.2, "B2GP-PLYP-D3(BJ)": 9.49}, "Hartree–Fock_orbitals_[binding_eV,kinetic_eV,electrons]": [[10.9, 33.6, 2, "moved to the ionisation energy"], [11.8, 27.3, 4], [12.4, 25.2, 4], [12.7, 25.1, 4], [13.2, 26.8, 2], [13.8, 27.2, 4], [14.2, 32.0, 2], [14.8, 26.3, 2], [14.9, 24.1, 4], [15.5, 25.7, 4], [16.0, 25.2, 4], [16.5, 27.1, 2], [16.8, 26.6, 2], [17.6, 24.9, 2], [18.2, 24.3, 2], [22.5, 33.8, 2], [26.3, 35.0, 2], [29.3, 17.6, 4], [29.7, 27.2, 2], [30.0, 17.2, 4], [31.0, 16.2, 2], [58.9, 50.4, 6], [99.5, 37.1, 2], [306.5, 435.9, 6]], "BEB_cross_section_Å²": {"10 eV": 0.0371, "12 eV": 0.364, "15 eV": 2.58, "20 eV": 8.78, "30 eV": 17.6, "50 eV": 25.0, "70 eV": 26.5, "100 eV": 25.8, "200 eV": 20.3, "500 eV": 11.8, "1000 eV": 7.13}, "its_peak": {"eV": 74, "Å²": 26.6}, "BEB_rate_coefficient_for_Maxwellian_electrons_m³_per_s": {"kT = 2 eV": {"value": 4e-16, "with_the_methods'_highest_and_lowest_ionisation_energies": [4e-16, 4.5e-16]}, "kT = 3 eV": {"value": 3.9e-15, "with_the_methods'_highest_and_lowest_ionisation_energies": [3.9e-15, 4.2e-15]}, "kT = 5 eV": {"value": 3e-14, "with_the_methods'_highest_and_lowest_ionisation_energies": [3e-14, 3.1e-14]}, "kT = 10 eV": {"value": 1.7e-13, "with_the_methods'_highest_and_lowest_ionisation_energies": [1.7e-13, 1.8e-13]}}, "on_G₀W₀'s_levels": {"G₀W₀_levels_[binding_eV,kinetic_eV,electrons,make-up]": [[9.8, 33.8, 2, "55% Cl 3p, 24% C 2p"], [10.7, 27.8, 4, "90% Cl 3p"], [11.3, 25.6, 4, "97% Cl 3p"], [11.5, 25.4, 4, "96% Cl 3p"], [12.0, 28.0, 2, "59% Cl 3p, 22% C 2p"], [12.5, 28.2, 4, "64% Cl 3p, 20% C 2p"], [13.0, 31.6, 2, "57% C 2p, 24% H 1s"], [13.5, 25.4, 6, "63% Cl 3p"], [14.1, 25.8, 6, "49% Cl 3p, 20% C 2p"], [14.5, 26.1, 2, "57% Cl 3p, 22% W 5d"], [14.9, 27.5, 2, "46% C 2p, 21% Cl 3p"], [15.0, 27.3, 2, "66% Cl 3p, 20% W 5d"], [15.9, 25.0, 2, "56% C 2p, 21% H 1s"], [16.4, 24.4, 2, "59% C 2p, 20% H 1s"], [19.7, 34.4, 2, "32% C 2s, 31% H 1s"], [22.9, 35.9, 2, "48% C 2s, 32% H 1s"], [24.3, 18.3, 2, "83% Cl 3s"], [24.9, 16.3, 6, "90% Cl 3s"], [25.2, 31.4, 2, "50% C 2s, 23% Cl 3s"], [25.8, 15.5, 2, "70% Cl 3s"], [52.8, 50.3, 6, "98% W 5p", "DFT's"], [88.7, 37.5, 2, "97% W 5s", "DFT's"], [280.3, 435.5, 6, "99% C 1s", "DFT's"]], "BEB_cross_section_Å²": {"10 eV": 0.0216, "12 eV": 0.853, "15 eV": 4.63, "20 eV": 12.4, "30 eV": 22.6, "50 eV": 30.3, "70 eV": 31.5, "100 eV": 30.2, "200 eV": 23.3, "500 eV": 13.4, "1000 eV": 8.05}, "its_peak": {"eV": 69, "Å²": 31.5}, "BEB_rate_coefficient_for_Maxwellian_electrons_m³_per_s": {"kT = 2 eV": 6.7e-16, "kT = 3 eV": 6.1e-15, "kT = 5 eV": 4.3e-14, "kT = 10 eV": 2.3e-13}, "agreement": "Its first level, at 9.83 eV, is 1% above ωB97M-V's vertical ionisation energy without its spin–orbit shift. Its peak is 19% above that on Hartree–Fock's levels, and its rate at kT = 3 eV is 56% above theirs."}, "in_ωB97M-V": {"dipole_moment_D": 3.14, "mean_polarisability_Å³": 24.3}, "atoms_in_ωB97X-D3(BJ)_Å": "W 0.000 0.000 0.000; C 0.483 -0.313 -3.209; C 0.537 -0.985 -1.851; C -0.428 -2.186 -1.745; H 1.063 0.620 -3.214; H -0.548 -0.090 -3.516; H 0.923 -0.988 -3.963; H 1.562 -1.328 -1.667; H -1.474 -1.904 -1.932; H -0.126 -2.896 -2.535; H -0.368 -2.735 -0.796; Cl 1.867 1.210 -0.739; Cl -0.070 1.793 1.400; Cl 1.402 -1.473 1.021; Cl -1.657 -1.057 1.192; Cl -1.636 0.861 -1.306", "run_times": ["ωB97X-D3(BJ) relaxations of a neutral species, with its vibrations, and its single points in four functionals and with spin–orbit coupling, and its ions at that structure, its Hartree–Fock orbitals and its dipole in small fields, in PySCF (16 atoms): 1,632 s on 16 vCPUs (Intel Xeon).", "ωB97X-D3(BJ) single points of a neutral and its cation, with the neutral's Hartree–Fock orbitals and G0W0 levels, in PySCF (16 atoms): 250 s on 16 vCPUs (Intel Xeon)."]}